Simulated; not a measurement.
{"formula": "CoRh2Se4", "space_group": "C2/m", "property": "magnetic ground state among collinear orders", "method": {"name": "r²SCAN", "program": "dft", "known_error": "On metals of V to Ni other than oxides and halides in our tests, it told rightly whether a magnet has a net moment or is an antiferromagnet in 82 of 96, made strong magnets' net moments 14% too large on average, and gave moments to 13 of 22 that have no magnetic order."}, "notes": ["The moments are spins alone, and a site's is that within a sphere whose radius is about 0.4 of its atom's shortest bond.", "A real form can lie above another if it is made at high pressure or temperature. DFT can also misrank two forms, as r²SCAN puts rutile above anatase, and hcp Co above bcc.", "r²SCAN can give a metal moments that are too large, or that the real one lacks, and can choose the wrong order."], "caution": "Some of these results are doubtful; see the notes after them.", "values": {"magnetic_order": "antiferromagnetic", "kind_of_order_is_decided_in_this_method": true, "net_moment_μB_per_formula_unit": 0.0, "site_moments_μB": {"Co": [2.19, -2.19]}, "list_of_orders": [{"order": "the ground state's order (spins opposed in all of the Co–Co pairs at 3.72 Å, all at 6.49 Å and half at 6.57 Å)", "energy_meV_per_magnetic_atom": -82}, {"order": "spins opposed in all of the Co–Co pairs at 3.72 Å, none at 6.49 Å and half at 6.57 Å", "energy_meV_per_magnetic_atom": -80}, {"order": "spins opposed in half of the Co–Co pairs at 3.72 Å, none at 6.49 Å and 1/4 at 6.57 Å", "energy_meV_per_magnetic_atom": -58}, {"order": "spins opposed in half of the Co–Co pairs at 3.72 Å, half at 6.49 Å and 3/4 at 6.57 Å", "energy_meV_per_magnetic_atom": -55}, {"order": "parallel spins", "energy_meV_per_magnetic_atom": 0}]}, "structure": {"cell": {"a": 12.605, "b": 3.729, "c": 6.478, "beta": 121.22}, "sites": [["Co", "2a", 0, 0, 0], ["Rh", "4i", 0.2553, 0, 0.265], ["Se", "4i", 0.1293, 0, 0.4578], ["Se", "4i", 0.3688, 0, 0.0339]], "relaxed_in": "r²SCAN", "starting_structure": "a calculated one from the Materials Project"}, "ground_state": {"method": "r²SCAN", "program": "dft", "energy_above_hull_meV_per_atom": 34}, "notes_on_the_results": {"notes": ["By their coarse meshes of k-points, the list's energies can be several meV off.", "The crystal lies 34 meV per atom above another structure of this formula, one from our own calculations in space group Fd-3m.", "Spins are opposed in all of the Co–Co pairs at 3.73 Å. The spins form alternating (1 1 −1) layers, 3.2 Å apart.", "This is the lowest state found from nine collinear starts. The list's distances and energies, per Co, are from rougher runs with fewer k-points, on the structure relaxed from parallel spins. With the two compared states relaxed and with the full k-points, this state lies 84 meV per Co below parallel spins. The list leaves out further states, from −55 up.", "By our own fit to the orders' energies, the couplings compete. So a non-collinear order, which this search leaves out, may be lower.", "The ground state's bands, in r²SCAN, touch or overlap only slightly, and that functional can close a real gap."]}}